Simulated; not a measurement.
{"formula": "LaCdNpO6", "space_group": "P-31c", "property": "electric field gradients and quadrupole couplings", "method": {"name": "r²SCAN", "program": "dft", "known_error": "In our tests on 74 crystals, 83 quadrupole couplings of various elements lay typically 10% from the measured ones, and within 25% four times in five, though small ones can be far off."}, "notes": ["The gradients are for atoms at rest. Vzz is the tensor's principal value of largest size. A coupling is the size of eQVzz/h, for the isotope's tabulated quadrupole moment Q (Stone, IAEA, INDC(NDS)-0833, 2021). The gradients are calculated with harder PAW data than usual, which can change the gradients at elements other than Np by about a tenth.", "Spin–orbit coupling is left out, which can move the gradients at and beside Np. In our tests it moved some heavy elements' by next to nothing, and Bi's in Bi₂Se₃ by over half.", "The remaining notes are on the crystal's structure and ground state.", "Where empty 5f levels set the gap, that in r²SCAN can be far narrower than a hybrid functional's, and we haven't tested it against measurement.", "With spin–orbit coupling a gap in r²SCAN is usually too narrow, so it needn't be nearer the real one than the gap without."], "values": {"sites": {"La": {"Vzz_1e21_V_per_m2": -1.19, "asymmetry": 0.0, "isotope": "139La", "quadrupole_coupling_size_MHz": 5.95, "highest_NQR_line_MHz": 1.27}, "Cd": {"Vzz_1e21_V_per_m2": 5.23, "asymmetry": 0.0}, "Np": {"Vzz_1e21_V_per_m2": -1.19, "asymmetry": 0.0, "Vzz_axis": "along c"}, "O": {"Vzz_1e21_V_per_m2": -3.09, "asymmetry": 0.66, "isotope": "17O", "quadrupole_coupling_size_MHz": 1.91, "highest_NQR_line_MHz": 0.535}}}, "structure": {"cell": {"a": 5.629, "c": 10.243}, "sites": [["La", "2b", 0, 0, 0], ["Cd", "2c", "1/3", "2/3", 0.25], ["Np", "2d", "2/3", "1/3", 0.25], ["O", "12i", 0.0383, 0.371, 0.6383]], "relaxed_in": "r²SCAN", "starting_structure": "a calculated one from the Alexandria database"}, "ground_state": {"method": "r²SCAN", "program": "dft", "energy_above_hull_meV_per_atom": 77, "magnetic_order": "none"}, "run_times": {"this_property": ["r²SCAN single point with electric field gradients (18 atoms, 196 k-points, 800 eV cutoff): 48 s on 4 vCPUs (Intel Xeon)."]}}